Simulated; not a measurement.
{"step": "Ti(cyclo[CCHCHCHCH])Cl3* → TiCl3* + cyclo[CCHCHCHCH]*", "face": "Al₃Ti(110)", "about": "Part of a network of reactions for the thermal atomic layer deposition of Al3Ti on itself. The slab was cut from the crystal at rev-vdW-DF2's lattice (a = 3.833, c = 8.610 Å), and is 8.1 Å thick, with its lowest 57% of atoms held and Al outermost. In rev-vdW-DF2 it had the lowest surface energy of 23 endings of 9 low-index faces that aren't polar, each in its smallest cell, at chemical potentials midway between those of the film's equilibria with its two neighbouring solids. In rev-vdW-DF2's tests of this slab with Cl, CO and an adatom, a finer k-mesh than the energies' moved an energy of adsorption by up to 0.03 eV (1.9%), a wider cell (where the site was the same) by 0.007 eV (0.5%), and more held layers by 0.07 eV (4.5%), where the percentages are of those energies' mean size.", "method": "Plane-wave PAW DFT in our DFT code. rev-vdW-DF2 made the structures and vibrations, from starts that learned potentials proposed, and r²SCAN+rVV10, optB88-vdW and RPBE are single points on those structures. optB88-vdW is close kin to rev-vdW-DF2, so their agreement shows little, and RPBE has no dispersion, so it binds large fragments too weakly. A star marks what is adsorbed. Each fragment is alone in its cell on a clean face, where a film that grows is crowded and rough. Energies are electronic, with no zero-point energy unless they say so. The slab is Al66Ti18, with its lowest 48 atoms held, in a cell of 1.40 nm² by 25 Å, with a dipole correction. Its k-mesh is 2×2 shifted for structures and 3×3 shifted for energies, which are extrapolated from a Gaussian smearing of 0.2 eV. Each energy had a search for lower electronic states. rev-vdW-DF2's also tested for a magnet, and the other methods have spin only where it found one. Wavenumbers are with the slab held still, so by the reduced mass the stretch of a bond to one of its atoms is too low, by up to about half where that atom is much the lighter. Reactants and products are each at their lowest found, and apart, from runs that aren't among those timed here. Atoms count as bonded within 1.22 times the sum of their covalent radii plus 0.1 Å, and hollows of different stacking aren't told apart.", "search": "The learned potential PET-MAD began 32 scans, and refined the lowest, which it also tried at 24 other places. Another learned potential climbed from 32 copies of the lowest tops. DFT tried 1 of the lowest paths, and a lower one may exist. Moves between sites and conformers are taken to be faster than the step. One calculator jumped between all these structures, which is the likely cause of any warning on its trajectory's energy.", "known_errors": ["Against 15 barriers of small molecules on Ru, Rh, Ir and NiAl, derived from measurements (three are those of functionals that match molecular beams, one of them RPBE), the mean absolute error was 0.41 eV (46% of the mean size) in rev-vdW-DF2, 0.50 (55%) in r²SCAN+rVV10, 0.35 (39%) in optB88-vdW and 0.16 (18%) in RPBE. On average rev-vdW-DF2 put the 7 from the gas 0.56 eV (77%) too low, the 5 splittings on the surface 0.29 eV (31%) too low and the 3 recombinations 0.28 eV (22%) too high. In rev-vdW-DF2, 29 differences between them of over 0.2 eV (0.87 on average) were 58% off, and 86% had the right sign. So rev-vdW-DF2 missed our pass mark (0.2 eV and 25%, with differences under 50% off and 85% right in sign). RPBE met it. Trends between faces are barely tested. No measured case had a halogen, a precursor or a large ligand, or was on Mo or a silicide.", "In all 26 whole reactions that were checked against tabulated enthalpies (of metal halides, carbonyls and RuO₄), all four methods put the way from the gaseous precursor to the film too far uphill, by a mean 1.6 to 1.9 eV a molecule (47% to 57% of the mean size). Their spread doesn't show this error, and how it's shared among the steps is unknown.", "A random 162 steps were searched again on PET-MAD alone, about three times as hard and from another seed. In rev-vdW-DF2 its top was over 0.1 eV lower (about 14% of a typical barrier) in 24, and that much higher in 11. Only 10 of the lower ones were converged saddles that lead to the products, and those were at most 0.5 eV lower.", "As a test of the program alone, VASP made r²SCAN+rVV10 single points on the same structures for 1099 steps of smaller fragments without spin. Its barriers differed from our DFT code's by a mean 0.004 eV (0.6% of their mean size), and by at most 0.03."], "outcome": "The top is a saddle that was converged on DFT's forces, with a negative curvature along its mode. DFT relaxations from its two sides gave the structures before and after it. Those could stop at 0.05 eV/Å, so either may be a shelf and no true minimum.", "top_above_the_reactants_eV": {"rev-vdW-DF2": 0.67, "r²SCAN+rVV10": 0.7, "optB88-vdW": 0.66, "RPBE": 0.57, "range": "0.13 eV, 20% of their mean size (0.04 eV without RPBE)"}, "reaction_energy_eV": {"rev-vdW-DF2": 0.63, "r²SCAN+rVV10": 0.55, "optB88-vdW": 0.61, "RPBE": 0.43, "range": "0.20 eV, 36% of their mean size (0.08 eV without RPBE)", "signs": "agree"}, "rates": {"about": "By transition-state theory, at kT/h over the highest in free energy of the top and the two sides, with no tunnelling, diffusion or count of equivalent paths. Where two fragments meet, a constant is per site, and is to be multiplied by both coverages. The adsorbate's atoms vibrate harmonically on a rigid slab, with imaginary modes and those under 50 cm⁻¹ raised to that, which understates the entropy of what is loosely bound.", "°C": [200, 300, 400], "forward": {"rev-vdW-DF2_zero_point_change_to_the_top_eV": -0.03, "rev-vdW-DF2_prefactor_over_the_top_at_300_°C_per_s": "1.4e+13", "log10_rate_constant_per_s": {"rev-vdW-DF2": [6.2, 7.5, 8.3], "r²SCAN+rVV10": [5.9, 7.2, 8.1], "optB88-vdW": [6.4, 7.6, 8.5], "RPBE": [7.3, 8.4, 9.1], "range": [1.4, 1.2, 1.0], "range_without_RPBE": [0.5, 0.4, 0.4]}}, "backward": {"rev-vdW-DF2_zero_point_change_to_the_top_eV": 0.0, "rev-vdW-DF2_prefactor_over_the_top_at_300_°C_per_s": "1.6e+12", "log10_rate_constant_per_s": {"rev-vdW-DF2": [11.7, 11.8, 11.8], "r²SCAN+rVV10": [10.6, 10.9, 11.1], "optB88-vdW": [11.7, 11.8, 11.9], "RPBE": [10.7, 10.9, 11.1], "range": [1.1, 0.9, 0.8], "range_without_RPBE": [1.1, 0.9, 0.8]}}}, "in_rev-vdW-DF2": {"apart": {"Ti(cyclo[CCHCHCHCH])Cl3*": "Ti to 4 Al and 1 Ti; C to 1 Al (×2); Cl to 1 Al (×3)", "TiCl3*": "Ti to 4 Al and 1 Ti; Cl to 1 Al (×3)", "cyclo[CCHCHCHCH]*": "C to 2 Al; C to 1 Al"}, "along_the_path": {"before": {"eV_against_the_top_on_the_structures_mesh": -0.7, "parting_Ti1–C2_Å": 2.18, "bonded": "Ti to 4 Al and 1 Ti; C to 1 Al (×2); Cl to 1 Al (×3)"}, "top": {"eV_against_the_top_on_the_structures_mesh": 0.0, "parting_Ti1–C2_Å": 3.29, "bonded": "Ti to 4 Al and 1 Ti; C to 2 Al; C to 1 Al; Cl to 1 Al (×3)"}, "after": {"eV_against_the_top_on_the_structures_mesh": -0.02, "parting_Ti1–C2_Å": 3.69, "bonded": "Ti to 4 Al and 1 Ti; C to 2 Al; C to 1 Al; Cl to 1 Al (×3)"}}, "at_the_top": {"bonds_to_the_slab_Å": {"Ti1–Ti(s)": [2.71], "Ti1–Al(s)": [2.86, 2.96, 2.97, 2.98], "C2–Al(s)": [1.98, 2.33], "C3–Al(s)": [2.13], "Cl11–Al(s)": [2.38], "Cl12–Al(s)": [2.39], "Cl13–Al(s)": [2.48]}, "own_bonds_Å": {"C2–C3": 1.47, "C3–C5": 1.42, "C5–C7": 1.4, "C2–C9": 1.44, "C7–C9": 1.41, "Ti1–Cl11": 2.41, "Ti1–Cl12": 2.39, "Ti1–Cl13": 2.35}, "bader_charge_e": -2.47, "bader_charges_e": {"Ti1": 1.18, "C2": -0.96, "C3": -0.43, "C5": -0.05, "C7": -0.05, "C9": -0.07, "Cl11": -0.75, "Cl12": -0.75, "Cl13": -0.73}, "work_function_eV": {"clean": 4.3, "with_it": 4.49}, "d_band_centre_of_the_bonded_atoms_when_clean_eV": 1.23, "largest_move_of_a_slab_atom_Å": 0.16, "wavenumbers_cm-1": "54i 50 65 74 83 94 124 135 139 162 165 170 189 200 271 293 298 345 582 588 720 732 802 821 833 882 996 1026 1051 1107 1138 1257 1300 1401 1425 3083 3099 3112 3128", "structure_Å": "Ti1 0.00 0.00 1.49; C2 2.29 2.36 1.58; C3 3.49 1.70 2.13; H4 3.65 0.62 2.12; C5 4.07 2.58 3.09; H6 4.94 2.34 3.71; C7 3.31 3.75 3.14; H8 3.52 4.62 3.78; C9 2.25 3.64 2.23; H10 1.48 4.39 2.05; Cl11 -1.62 -1.55 2.37; Cl12 -1.22 1.83 2.43; Cl13 1.71 -1.37 2.34; Ti(s) -0.07 -0.05 -1.22; Al(s) -1.45 -2.19 0.08; Al(s) 1.24 2.06 -0.06; Al(s) 1.35 -2.19 0.03; Al(s) -1.47 2.16 0.07; Al(s) 4.09 2.07 0.12"}}, "doubts": ["Some of these results are doubtful; see the notes after them."], "notes_on_the_results": {"doubts": ["TiCl3* has a moment in r²SCAN+rVV10 that differs from rev-vdW-DF2's by over 2 μB, so that energy may include the slab's own magnetism."]}, "run_times": ["a search for a fragment's poses with the learned potential PET-MAD (97 atoms): 989 s on 16 vCPUs (Intel Xeon).", "a search for a step's saddles with the learned potential PET-MAD (97 atoms): 453 s on 16 vCPUs (AMD EPYC).", "rev-vdW-DF2 search for a saddle and its ends in our DFT code, with the learned potential PET-MAD choosing the steps (97 atoms): 338 s on 16 vCPUs (AMD EPYC).", "rev-vdW-DF2 relaxation of a slab in our DFT code (84 atoms): 22 s on 16 vCPUs (AMD EPYC).", "rev-vdW-DF2 single point on a slab in our DFT code, with a search for lower electronic states, 3 runs (84 to 97 atoms): 16 to 228 s each on 16 vCPUs (AMD EPYC).", "r²SCAN+rVV10 single point on a slab in our DFT code, with a search for lower electronic states, 2 runs (84 to 97 atoms): 87 to 117 s each on 16 vCPUs (AMD EPYC).", "optB88-vdW single point on a slab in our DFT code, with a search for lower electronic states, 2 runs (84 to 97 atoms): 23 to 53 s each on 16 vCPUs (AMD EPYC).", "RPBE single point on a slab in our DFT code, with a search for lower electronic states, 2 runs (84 to 97 atoms): 21 to 32 s each on 16 vCPUs (AMD EPYC).", "searches for saddles and their ends with a learned potential, and not DFT (97 atoms): 12 s on one shared H100.", "rev-vdW-DF2 force constants of an adsorbate by finite differences in our DFT code, 3 runs (97 atoms): 481 to 885 s each on 16 vCPUs (Intel Xeon)."]}